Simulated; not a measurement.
{"formula": "C11H8N2", "space_group": "Cc", "property": "spin–orbit splittings at the band edges", "method": {"name": "r²SCAN with spin–orbit coupling", "program": "dft", "known_error": "In our tests on 11 semiconductors with no atom heavier than tellurium, r²SCAN's split-off energies were typically 5% under the measured ones (in Carrier and Wei, arXiv:cond-mat/0403409), while its gaps are usually too narrow, and its spin splittings have had only one test against measurement (Sakano et al., arXiv:1205.3005)."}, "notes": ["The bands, and so the gap, were made self-consistent with spin–orbit coupling, with no atom moved.", "Coordinates of k are in the reciprocal axes of the conventional cell.", "The remaining notes are on the crystal's structure and ground state.", "In a crystal of molecules, the gap in r²SCAN+rVV10 was typically 35 to 45% narrower than by G₀W₀ in our tests."], "structure": {"cell": {"a": 18.427, "b": 3.786, "c": 11.984, "beta": 111.15}, "sites": [["C", "4a", 0, 0.0675, 0], ["C", "4a", 0.0351, 0.075, 0.127], ["C", "4a", 0.107, 0.3128, 0.9797], ["C", "4a", 0.1096, 0.2113, 0.1802], ["C", "4a", 0.1457, 0.3305, 0.1036], ["C", "4a", 0.2929, 0.0809, 0.9814], ["C", "4a", 0.2982, 0.1676, 0.8708], ["C", "4a", 0.3524, 0.1586, 0.0887], ["C", "4a", 0.3641, 0.3314, 0.8655], ["C", "4a", 0.4185, 0.3245, 0.0833], ["C", "4a", 0.4249, 0.409, 0.972], ["H", "4a", 0.1357, 0.4048, 0.9203], ["H", "4a", 0.1386, 0.2209, 0.2766], ["H", "4a", 0.2042, 0.4368, 0.1389], ["H", "4a", 0.2416, 0.054, 0.4836], ["H", "4a", 0.2506, 0.1014, 0.7889], ["H", "4a", 0.3479, 0.0889, 0.1736], ["H", "4a", 0.3687, 0.398, 0.7804], ["H", "4a", 0.4984, 0.3832, 0.266], ["N", "4a", 0.0352, 0.1845, 0.9273], ["N", "4a", 0.485, 0.4302, 0.1753]], "relaxed_in": "r²SCAN+rVV10", "starting_structure": "a measured one from the Crystallography Open Database"}, "values": {"r²SCAN_gap_without_the_coupling_eV": 2.77, "r²SCAN_gap_with_the_coupling_eV": 2.77, "valence_top_at": "Γ", "conduction_bottom_at": "zone-boundary point k = (0.5, 0.5, 0)", "valence_spin_splitting_meV": 0, "valence_spin_splitting_coefficient_α_eV_Å": "under 0.05", "conduction_spin_splitting_meV": 0, "conduction_spin_splitting_coefficient_α_eV_Å": "under 0.05"}, "ground_state": {"method": "r²SCAN+rVV10", "program": "dft", "energy_above_hull_meV_per_atom": 171, "magnetic_order": "none"}, "notes_on_the_results": {"notes": ["Without the coupling, neither edge is a threefold level that lies clear of the other bands, so no split-off energy is given.", "Spins at the valence edge: the band's two branches lie within 1 meV of each other. Near Γ they have no splitting that is linear in k, or one with a coefficient under 0.05 eV Å.", "Spins at the conduction edge: the band's two branches lie within 1 meV of each other. Near the zone-boundary point k = (0.5, 0.5, 0) they have no splitting that is linear in k, or one with a coefficient under 0.05 eV Å."]}, "run_times": {"this_property": ["r²SCAN single point, 2 runs (42 atoms): 17 s (36 k-points) and 27 s (120 k-points) on 16 vCPUs (Intel Xeon).", "r²SCAN single point with band energies, 2 runs (42 atoms, 36 k-points): 16 s (bands at 25 k-points) and 25 s (bands at 63 k-points) on 16 vCPUs (Intel Xeon).", "r²SCAN+SOC single point with band energies (42 atoms, 36 k-points, with a search for the band edges over many further k-points): 2.1 min on 16 vCPUs (Intel Xeon).", "Together these used 56 vCPU-minutes."]}}